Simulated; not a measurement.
{"title": "A matched pair for the selective deposition of Ru: Ru(acac)₂(CO)₂, with AcOH as the inhibitor, on TiN(100) and on Si₃N₄", "precursor": "Ru(acac)₂(CO)₂ [bis(acetylacetonato)dicarbonylruthenium]", "inhibitor": "AcOH [acetic acid]", "co-reactant": "H₂ [hydrogen]", "series": ["Selective deposition: each precursor, after AcOH [acetic acid], on two surfaces. The first is bare TiN(100), and the second is amorphous Si₃N₄ with 4.3 NH₂ and 4.3 NH per nm²", "Selective deposition: Ru(acac)₂(CO)₂ [bis(acetylacetonato)dicarbonylruthenium], after each inhibitor, on two surfaces. The first is bare TiN(100), and the second is amorphous Si₃N₄ with 4.3 NH₂ and 4.3 NH per nm²"], "method": "Plane-wave PAW DFT, on periodic slabs. Learned potentials quenched any glass and proposed the poses and paths, and r²SCAN+rVV10 refined the lowest, so it gives the structures, bond lengths and charges. The other functionals' energies are single points on those structures, with hybrids only where the slab has a gap. A lower pose or path may exist, and only a few sorts of first reaction were searched. On a layer those were up to three sorts at what is left of the surface, and one attack on the inhibitor.", "known_errors": "Such calculations failed our test of whether they predict a measured selectivity. A kinetic rule, which we fixed beforehand, turned their energies into a call of growth on one surface, on the other, or with no selectivity. It was right for 22 of 50 published cases (44%), where always saying “no selectivity” is right for 25. Of the 25 selective cases it got 6 and had 3 backwards, and it called 9 of the other 25 selective. Where all the functionals agreed it was right for 19 of 38. On 24 further cases it got 11, as does that same guess. This tests the slabs, the energies and that rule together, and says nothing of any one energy's accuracy. The simpler comparisons of rates that are given here weren't tested themselves, and neither they nor the methods' agreement should be read as a forecast of whether or where a film grows. Each surface is one small, ideal patch, which is taken to stay as it is. A rate is that of the most reactive site that was found, however scarce, so a face with few such sites can seem as reactive as one with many. Steps, grain boundaries, dirt, later reactions, the precursor's decomposition in the gas and the growth of nuclei are left out, so a ratio of first steps' rates isn't a film's selectivity. This method's transition states missed our check against measurements: r²SCAN+rVV10 put 18 of 19, mostly of small molecules on silicon and metals, lower against the gas than experiments do, and was off by 0.38 eV on average (76% of their mean size, or 3.7 decades in a rate at 250 °C), and rev-vdW-DF2 by 0.30 eV (59%). A second check judged r²SCAN+rVV10's mean errors by pass marks that we fixed beforehand. Its measurements are mostly of small molecules, and its desorptions mostly of weakly bound ones, near 200 K. The 55 free-energy barriers to desorption from metals were 22% off, mostly too high, which passes, but is no better than guessing one value for all (rev-vdW-DF2 was 30% off, mostly too low, and misses). Without Au and Ag r²SCAN+rVV10's error is 32%, which would miss. The 31 on bare oxides and graphite were 18% off, which passes (rev-vdW-DF2 was 29% off, and misses). The 20 prefactors of desorption were 1.5 decades off, mostly too high, which only just passes, but is no better than guessing one value for all. The 16 free-energy barriers to a first reaction on metals were 26% off, mostly too low, which misses (rev-vdW-DF2 was 26% off, mostly too low, and misses). The 14 free-energy barriers to a layer's decomposition on metals were 51% off, mostly too high, which misses, and is no better than guessing one value for all (rev-vdW-DF2 was 50% off, and misses). The worst was four times too high, in a perfect layer that left its fragments no free site, and 3 more layers gave no value. The 10 chances that a precursor reacts at a collision were 4.2 decades off, too high in 8, which misses, and is no better than guessing one value for all (rev-vdW-DF2 was 4.0 decades off, too high in 8, and misses). About half of those references are our estimates from the dose that saturates a face, whereas the calculation is for its best site. The 12 chances that H₂ or CH₄ reacts at a collision with a metal were 1.6 decades off, too high in 12, which passes (rev-vdW-DF2 was 1.0 decades off, too high in 10, and passes). The 43 full layers' densities were 27% off, which misses. On metals the outcome was right for 42 of 43 molecules that react on heating, and 18 of 27 that leave whole, which misses. Another 5 of its slowest cases hadn't ended. No rate was checked for a precursor of Mo, Ru or Hf, on a native oxide, or for any precursor on a layer. The Si₃N₄ slab isn't in its lowest form. The values here count from the slab as it was prepared, unless they say otherwise.", "definitions": "Energies are electronic ones, in eV, with no zero-point term. A binding energy, a top and a reaction energy count from the surface and the molecule apart, and are negative where they lie lower. A reaction's top is its highest saddle, or what stands in for one, and its products may lie higher still. Its barrier is that top above the whole molecule's bound state, as it's given. No barrier was searched between that state and the gas or a path's start, so the desorption barrier is taken as the binding's size. A reaction's values are those of the site where its path was followed, and its product may lie lower at another. A table of the fastest reaction's rates takes each method's own fastest at each temperature. But on a layer each reaction's way in from the gas was followed too, and gives the top where it's the harder step. A layer's loss counts from the intact layer, with any co-reactant apart. It's that of one of the better-held molecules, so a weaker one may go sooner, and the last ones later. A method that has no value for it is given r²SCAN+rVV10's in the fates. Those and the uptakes are a freshly dosed layer's, before any co-reactant. A star marks what is bound to the surface, and ·H a molecule or ligand that has taken up a hydrogen.", "rates": {"about": "Rates are by transition-state theory, from each named method's energies on r²SCAN+rVV10's structures, with a value for each temperature. The spread is the range of the methods' logarithms. rev-vdW-DF2 and optB88-vdW are close kin, so their agreement shows little. Gases are ideal, with their translation, rigid rotation, symmetry number and spin. Calculated vibrations are r²SCAN+rVV10's harmonic ones, of the whole molecule and of the surface's light atoms that it engages. A small imaginary one counts as real, and any under 50 cm⁻¹ is raised to that. Estimated vibrations come from a rule of ours, which turns a gas's rigid motions into soft vibrations and is fitted to calculated ones, so their prefactors are only typical ones. On 919 calculated states, most of them outside that fit, it misses the free energy's thermal part by 12% on average (about 13-fold in a rate at 280 °C), and by far more with bulky ligands, so it's shifted to match a like calculated state where there is one. For a bulky precursor that is bonded or reacting on an insulator's layer, that shift instead comes from fits of ours to how tightly its structure is held, made on about 4,000 calculated states. With each face left out in turn, they miss those states' thermal part by 5% on average (about threefold in a rate at 250 °C). They're less sure in the most crowded states, and at a top that is no saddle. On a conductor's layer the same fits are used, and are less sure, since they were made on insulators. They're corrected there by half of their mean miss on the clean face, for that precursor or else for others. Every site is taken to cover 0.2 nm², to match the calculated one, to ignore its neighbours and to trap each molecule that strikes it while it's empty. Desorption follows from that by detailed balance. “At once” marks a constant over kT/h, about 10¹³ s⁻¹, where this theory fails and no spread is given. A reaction's rate is how fast an unreacted site is converted for good, if that were its only reaction. A product can fall back until its by-product leaves, or until a further step uses it up, which is assumed to take a second. Only the time that a site spends unreacted is counted, so a rate can exceed that step's. A layer's group that leaves as a molecule counts as lost only once it's in the gas. An H atom that splits off an arriving molecule on a metal is assumed not to return. The rate includes the wait for a molecule, so it can't exceed the collisions, and methods that all reach that limit may still differ on the barrier. Tunnelling, other conformers and a weakly bound molecule's free gliding are left out, so the spread isn't the whole error. These are single steps on an ideal face, and not rates of growth.", "celsius": [150, 250, 350], "pressures_Pa": {"precursor": 10, "inhibitor": 100, "co-reactant": 100}}, "surfaces": {"TiN(100)": {"is": "bare TiN(100)", "work_function_eV": {"r²SCAN+rVV10": 2.78}}, "Si₃N₄": {"is": "amorphous Si₃N₄ with 4.3 NH₂ and 4.3 NH per nm²", "note": "This is one patch of 1.2 nm² of one glass, whose sites differ from each other and from other patches'. Its top has tetrahedra that share an edge, which may be unusually reactive.", "slab's_band_edges_from_the_vacuum_eV": {"r²SCAN+rVV10": {"highest_filled": -4.53, "lowest_empty": -0.76}, "HSE06-D3(BJ)": {"highest_filled": -5.15, "lowest_empty": -0.75}}}}, "precursor_on_the_clean_surfaces": {"Si₃N₄": {"doubts": ["Some of these results are doubtful; see the notes after them."], "whole_molecule": {"held_by": "3 hydrogen bonds between its O and the face's H", "shortest_distances_Å": {"its O to the face's H": 2.22}, "bader_charge_of_the_bound_molecule_e": -0.04, "binding_energy_eV": {"r²SCAN+rVV10": -1.04, "rev-vdW-DF2": -0.86, "optB88-vdW": -1.21, "HSE06-D3(BJ)": -1.15, "ωB97M-V": -1.18, "spread": "0.35 eV (34%)"}, "vibrations": "calculated", "desorption": {"log10_prefactor_per_second_at_250_C": 19.6, "log10_rate_constant_per_second": {"r²SCAN+rVV10": [8.4, 10.6, 12.0], "rev-vdW-DF2": [10.5, 12.3, "at once"], "optB88-vdW": [6.4, 8.9, 10.6], "HSE06-D3(BJ)": [7.1, 9.5, 11.1], "ωB97M-V": [6.7, 9.2, 10.8], "spread": [4.1, 3.4, null]}}}, "fastest_reaction_by_r²SCAN+rVV10_at_250_C": {"equation": "N–H* + Ru(acac)₂(CO)₂ → N–Ru(acac)(CO)₂* + Hacac", "doubts": ["Some of these results are doubtful; see the notes after them."], "sort": "exchange of its acac with the face's N–H", "lengths_at_its_top_Å": {"N–H, parting": 1.01, "H–O, forming": 2.15, "Ru–N, forming": 2.83}, "reaction_energy_with_the_by_product_in_the_gas_eV": {"r²SCAN+rVV10": 1.17, "rev-vdW-DF2": 1.06, "optB88-vdW": 0.96, "HSE06-D3(BJ)": 0.88, "ωB97M-V": 1.21, "spread": "0.33 eV (28%)"}, "desorption_barrier_of_the_by_product_eV": {"r²SCAN+rVV10": 1.16, "rev-vdW-DF2": 0.92, "optB88-vdW": 1.17, "HSE06-D3(BJ)": 1.04, "ωB97M-V": 1.27, "spread": "0.35 eV (30%)"}, "vibrations": "calculated", "log10_prefactor_per_second_at_250_C": 12.5, "notes_on_the_results": {"doubts": ["Its saddle is very loose, or another motion's."]}}, "other_reactions": [{"equation": "Ru(acac)₂(CO)₂ → RuC₁₂H₁₄O₆*, with new covalent bonds", "r²SCAN+rVV10": {"reaction_energy_eV": -0.84}}, {"equation": "Ru(acac)₂(CO)₂ → Ru(acac)₂(CO)* + CO", "doubts": ["Some of these results are doubtful; see the notes after them."], "r²SCAN+rVV10": {"reaction_energy_with_the_by_product_in_the_gas_eV": 0.08}, "notes_on_the_results": {"doubts": ["Its saddle is very loose, or another motion's."]}}], "notes_on_the_results": {"doubts": ["D3's coefficients for Ru switch near these structures, by a step of about 0.10 eV for each such atom, so HSE06-D3(BJ)'s values are less sure."]}}}, "inhibitor_on_the_clean_surfaces": {"TiN(100)": {"cell": "1.16 nm², 104 atoms before the gas, 3×3 k-points and 540 eV", "doubts": ["Some of these results are doubtful; see the notes after them."], "whole_molecule": {"held_by": "1 bond between its O and the face's Ti and 1 hydrogen bond between its H and the face's N", "shortest_distances_Å": {"its O to the face's Ti": 2.17, "its H to the face's N": 1.56}, "its_most_stretched_bond": "O–H, by 9%", "bader_charge_of_the_bound_molecule_e": -0.11, "binding_energy_eV": {"r²SCAN+rVV10": -1.21, "rev-vdW-DF2": -1.04, "optB88-vdW": -1.12, "spread": "0.17 eV (14%)"}, "vibrations": "calculated", "desorption": {"log10_prefactor_per_second_at_250_C": 17.2, "log10_rate_constant_per_second": {"r²SCAN+rVV10": [3.3, 5.9, 7.7], "rev-vdW-DF2": [5.2, 7.5, 9.1], "optB88-vdW": [4.4, 6.8, 8.5], "spread": [1.9, 1.6, 1.4]}}}, "fastest_reaction_by_r²SCAN+rVV10_at_250_C": {"equation": "AcOH → OAc* + H*, by O–H scission, with the H going to the face's N", "sort": "scission of its O–H bond at the face's N", "lengths_at_its_top_Å": {"O–H, parting": 1.17, "H–N, forming": 1.35}, "bader_charge_of_the_gas's_atoms_at_its_end_e": -0.4, "vibrations": "calculated"}, "notes_on_the_results": {"doubts": ["The program warned of the electronic state or energy of the bound molecule (density in vacuum)."]}}, "Si₃N₄": {"cell": "1.16 nm², 105 atoms before the gas, 1×1 k-points and 540 eV", "whole_molecule": {"held_by": "1 hydrogen bond between its H and the face's N and 2 hydrogen bonds between its O and the face's H", "shortest_distances_Å": {"its H to the face's N": 1.56, "its O to the face's H": 1.89}, "its_most_stretched_bond": "O–H, by 8%", "bader_charge_of_the_bound_molecule_e": -0.1, "binding_energy_eV": {"r²SCAN+rVV10": -1.02, "rev-vdW-DF2": -0.93, "optB88-vdW": -1.04, "HSE06-D3(BJ)": -1.05, "ωB97M-V": -0.95, "spread": "0.12 eV (12%)"}, "vibrations": "calculated", "desorption": {"log10_prefactor_per_second_at_250_C": 18.2, "log10_rate_constant_per_second": {"r²SCAN+rVV10": [6.9, 9.0, 10.5], "rev-vdW-DF2": [7.9, 9.9, 11.2], "optB88-vdW": [6.6, 8.9, 10.3], "HSE06-D3(BJ)": [6.5, 8.8, 10.3], "ωB97M-V": [7.8, 9.8, 11.1], "spread": [1.4, 1.1, 0.9]}}}, "fastest_reaction_by_r²SCAN+rVV10_at_250_C": {"equation": "NH₂* + AcOH → OAc* + NH₃", "doubts": ["Some of these results are doubtful; see the notes after them."], "sort": "condensation of its O–H with the face's N–H group", "lengths_at_its_top_Å": {"O–H, parting": 1.55, "H–N, forming": 1.07, "Si–O, forming": 2.17}, "reaction_energy_with_the_by_product_in_the_gas_eV": {"r²SCAN+rVV10": -0.68, "rev-vdW-DF2": -0.58, "optB88-vdW": -0.68, "HSE06-D3(BJ)": -0.63, "ωB97M-V": -0.69, "spread": "0.11 eV (16%)"}, "desorption_barrier_of_the_by_product_eV": {"r²SCAN+rVV10": 0.33, "rev-vdW-DF2": 0.28, "optB88-vdW": 0.34, "HSE06-D3(BJ)": 0.29, "ωB97M-V": 0.34, "spread": "0.06 eV (18%)"}, "vibrations": "calculated and estimated", "log10_prefactor_per_second_at_250_C": 13.3, "notes_on_the_results": {"doubts": ["Its top has no imaginary vibration among the atoms that were moved, so it's very flat, or needs more of the face to move."]}}, "other_reactions": [{"equation": "AcOH → OAc* + H*, by O–H scission, opening one of the face's Si–N bonds", "notes_on_the_results": {"doubts": ["At 250 °C its product mostly falls back."]}}]}}, "inhibitor_layers": {"TiN(100)": {"form": "a layer of C₂H₃O₂ from AcOH, held by O–Ti bonds (AcOH → C₂H₃O₂* + ½ H₂)", "molecules_in_the_cell": 10, "molecules_per_nm2": 5.6, "height_Å": 4.5, "bonds_to_the_face": {"O–Ti": {"for_each_molecule": 2.0, "mean_Å": 2.05}}, "share_of_the_face_hidden_from_above": 0.87, "widest_opening_from_above_Å": 1.7, "widest_opening_with_one_missing_Å": 4.1, "energy_of_adding_the_first_eV": {"r²SCAN+rVV10": -2.52, "rev-vdW-DF2": -2.22, "optB88-vdW": -2.38, "spread": "0.30 eV (12%)"}, "loss_by_heat": {"equation": "C₂H₃O₂* → C₂H₃O* + O*", "doubts": ["An acid's layer on a metal may also decompose by C–H scission, which wasn't searched, and so may go far sooner than this.", "Some of these results are doubtful; see the notes after them."], "reaction_energy_eV": {"r²SCAN+rVV10": 1.97, "rev-vdW-DF2": 2.08, "optB88-vdW": 1.93, "spread": "0.15 eV (8%)"}, "vibrations": "calculated and estimated", "log10_rate_of_crossing_its_top_per_molecule_per_second": {"r²SCAN+rVV10": [-13.0, -7.9, -4.5], "rev-vdW-DF2": [-13.8, -8.6, -5.1], "optB88-vdW": [-12.5, -7.6, -4.2], "spread": [1.3, 1.0, 0.9]}, "notes_on_the_results": {"doubts": ["By r²SCAN+rVV10 at 250 °C its product mostly falls back, so its rate of crossing is an upper limit on its decomposing by this path.", "In C₂H₃O₂* → C₂H₃O* + O* nothing was followed to the gas. Its products lie where the path ended, which may be far above their lowest places. So the molecule may decompose nearly as fast as it crosses that top."]}}, "loss_by_H₂": {"equation": "C₂H₃O₂* + H₂ → AcOH + H*", "doubts": ["Some of these results are doubtful; see the notes after them."], "note": "In r²SCAN+rVV10 its top is crossed far faster than this, and the rate is set by the escape of what leaves.", "reaction_energy_with_the_by_product_adsorbed_eV": {"r²SCAN+rVV10": 1.04, "rev-vdW-DF2": 1.06, "optB88-vdW": 1.09, "spread": "0.05 eV (5%)"}, "reaction_energy_with_the_by_product_in_the_gas_eV": {"r²SCAN+rVV10": 2.88, "rev-vdW-DF2": 2.73, "optB88-vdW": 2.93, "spread": "0.20 eV (7%)"}, "vibrations": "calculated", "log10_rate_per_molecule_per_second": {"r²SCAN+rVV10": [-26.1, -19.5, -15.0], "rev-vdW-DF2": [-24.4, -18.1, -13.8], "optB88-vdW": [-26.7, -20.0, -15.4], "spread": [2.3, 1.9, 1.6]}, "notes_on_the_results": {"doubts": ["Another proposed path, which might be lower, came to nothing in DFT.", "Its saddle is very loose, or another motion's."]}}}, "Si₃N₄": {"form": "a layer of C₂H₃O₂ from AcOH, held by O–Si bonds, in place of some of the face's NH₂ (AcOH + NH₂* → C₂H₃O₂* + NH₃)", "molecules_in_the_cell": 5, "molecules_per_nm2": 4.3, "height_Å": 2.9, "bonds_to_the_face": {"O–Si": {"for_each_molecule": 1.0, "mean_Å": 1.67}}, "hydrogen_bonds": {"the face's N–H to its O": {"for_each_molecule": 0.6, "mean_Å": 2.16}}, "share_of_the_face_hidden_from_above": 0.73, "widest_opening_from_above_Å": 3.4, "widest_opening_with_one_missing_Å": 3.4, "face's_protons_left_in_the_cell": {"N–H": 5}, "energy_of_adding_the_first_eV": {"r²SCAN+rVV10": -0.74, "rev-vdW-DF2": -0.68, "optB88-vdW": -0.79, "HSE06-D3(BJ)": -0.7, "ωB97M-V": -0.77, "spread": "0.11 eV (15%)"}, "loss_by_heat": {"equation": "C₂H₃O₂* + H* → AcOH", "doubts": ["Some of these results are doubtful; see the notes after them."], "note": "In r²SCAN+rVV10 its top is crossed far faster than this, and the rate is set by the escape of what leaves.", "reaction_energy_with_the_by_product_adsorbed_eV": {"r²SCAN+rVV10": 1.95, "rev-vdW-DF2": 1.85, "optB88-vdW": 1.94, "HSE06-D3(BJ)": 1.97, "ωB97M-V": 2.05, "spread": "0.20 eV (10%)"}, "reaction_energy_with_the_by_product_in_the_gas_eV": {"r²SCAN+rVV10": 4.13, "rev-vdW-DF2": 3.84, "optB88-vdW": 4.05, "HSE06-D3(BJ)": 4.16, "ωB97M-V": 4.24, "spread": "0.40 eV (10%)"}, "vibrations": "calculated", "log10_rate_per_molecule_per_second": {"r²SCAN+rVV10": [-30.1, -20.9, -14.6], "rev-vdW-DF2": [-26.7, -18.1, -12.3], "optB88-vdW": [-29.2, -20.1, -14.0], "HSE06-D3(BJ)": [-30.4, -21.1, -14.9], "ωB97M-V": [-31.4, -21.9, -15.5], "spread": [4.7, 3.8, 3.2]}, "notes_on_the_results": {"doubts": ["One of its bonds parts where no saddle was located, so its saddle is that of another stage.", "Its saddle is very loose, or another motion's.", "The layer is crowded, in that its weakest molecule gains 0.3 eV less than a lone one in r²SCAN+rVV10. Any one molecule's loss can relieve that, so a fast loss may only thin the layer."]}}, "loss_by_H₂": {"equation": "C₂H₃O₂* + H₂ → AcOH + H*", "doubts": ["Some of these results are doubtful; see the notes after them."], "reaction_energy_with_the_by_product_in_the_gas_eV": {"r²SCAN+rVV10": 1.1, "rev-vdW-DF2": 0.97, "optB88-vdW": 1.14, "HSE06-D3(BJ)": 0.94, "ωB97M-V": 1.13, "spread": "0.20 eV (18%)"}, "vibrations": "calculated", "log10_rate_per_molecule_per_second": {"r²SCAN+rVV10": [-20.7, -16.2, -13.2], "rev-vdW-DF2": [-20.1, -15.8, -12.8], "optB88-vdW": [-21.0, -16.5, -13.4], "HSE06-D3(BJ)": [-20.8, -16.4, -13.3], "ωB97M-V": [-23.3, -18.3, -15.0], "spread": [3.2, 2.5, 2.2]}, "notes_on_the_results": {"doubts": ["The layer is crowded, in that its weakest molecule gains 0.3 eV less than a lone one in r²SCAN+rVV10. Any one molecule's loss can relieve that, so a fast loss may only thin the layer."]}}}}, "precursor_on_a_full_layer": {"TiN(100)": {"cell": "1.78 nm², with 230 atoms in the slab and its layer, 2×2 k-points and a cutoff of 540 eV", "not_searched": ["The clean face's reaction Ru(acac)₂(CO)₂ → Ru(acac)(CO)₂* + acac* wasn't searched here."], "whole_molecule": {"held_by": "no bond or hydrogen bond, going by distances", "shortest_distances_Å": {"its H to an inhibitor's O": 2.3}, "height_of_its_Ru_above_the_undisturbed_layer's_highest_heavy_atom_Å": 3.6, "bader_charge_of_the_bound_molecule_e": -0.01, "binding_energy_eV": {"r²SCAN+rVV10": -0.83, "rev-vdW-DF2": -0.68, "optB88-vdW": -1.03, "spread": "0.35 eV (42%)"}, "vibrations": "estimated", "desorption": {"log10_prefactor_per_second_at_250_C": 18.7, "log10_rate_constant_per_second": {"r²SCAN+rVV10": [10.2, 11.8, 12.9], "rev-vdW-DF2": [11.9, "at once", "at once"], "optB88-vdW": [7.8, 9.9, 11.3], "spread": [4.1, null, null]}}}, "fastest_reaction_by_r²SCAN+rVV10_at_250_C": {"equation": "Ru(acac)₂(CO)₂ → C₁₂H₁₃O₆Ru* + H*, by C–H scission, with the H going to the face's N", "doubts": ["Some of these results are doubtful; see the notes after them."], "sort": "scission of one of its C–H bonds at the face's N", "lengths_at_its_top_Å": {"C–H, parting": 1.76, "H–N, forming": 1.18}, "reaction_energy_eV": {"r²SCAN+rVV10": 1.22, "rev-vdW-DF2": 1.34, "optB88-vdW": 1.05, "spread": "0.29 eV (24%)"}, "vibrations": "estimated", "log10_prefactor_per_second_at_250_C": 10.2, "notes_on_the_results": {"doubts": ["By r²SCAN+rVV10 at 250 °C its product mostly falls back, so its rate rests on the assumed further step, and would be higher if that is quicker.", "Its product has a RuC₁₂H₁₃O₆ with no bond to the face or the layer. Whether that would stay wasn't calculated."]}}}, "Si₃N₄": {"cell": "1.16 nm², with 125 atoms in the slab and its layer, 1×1 k-points and a cutoff of 540 eV", "doubts": ["Some of these results are doubtful; see the notes after them."], "not_searched": ["The products of loss of its CO to the gas didn't keep their bonds as DFT relaxed them."], "whole_molecule": {"held_by": "no bond or hydrogen bond, going by distances", "shortest_distances_Å": {"its H to an inhibitor's O": 2.47}, "height_of_its_Ru_above_the_undisturbed_layer's_highest_heavy_atom_Å": 2.6, "bader_charge_of_the_bound_molecule_e": -0.01, "binding_energy_eV": {"r²SCAN+rVV10": -0.9, "rev-vdW-DF2": -0.8, "optB88-vdW": -1.13, "HSE06-D3(BJ)": -0.92, "ωB97M-V": -0.96, "spread": "0.33 eV (37%)"}, "vibrations": "estimated", "desorption": {"log10_prefactor_per_second_at_250_C": 18.7, "log10_rate_constant_per_second": {"r²SCAN+rVV10": [9.3, 11.1, 12.3], "rev-vdW-DF2": [10.6, 12.1, "at once"], "optB88-vdW": [6.5, 8.9, 10.4], "HSE06-D3(BJ)": [9.1, 11.0, 12.2], "ωB97M-V": [8.6, 10.6, 11.9], "spread": [4.1, 3.2, null]}}}, "other_reactions": [{"equation": "Ru(acac)₂(CO)₂ → RuC₁₂H₁₄O₆*, with new covalent bonds, where the product has changes beyond this equation (1 C₅H₇O₂ bonded to the Ru by one O alone)", "r²SCAN+rVV10": {"reaction_energy_eV": 0.94}, "notes_on_the_results": {"doubts": ["At 250 °C its product mostly falls back."]}}], "notes_on_the_results": {"doubts": ["The bound precursor comes within 2.8 Å of its periodic image, so its energy includes that contact.", "D3's coefficients for Ru switch near these structures, by a step of about 0.12 eV for each such atom, so HSE06-D3(BJ)'s values are less sure."]}}}, "comparison": {"about": "These are calculated steps on ideal slabs, and no forecast of whether or where a film grows, even where the methods agree. A rule that we built on such steps called 22 of 50 published cases of selective deposition rightly (44%), where always saying “no selectivity” gets 25. What follows comes from the same states as the rates above. The precursor's uptake is how often an empty site gains it for at least a second. Where the bound molecule stays that long, every collision is assumed to count, less any that a calculated saddle before that state turns back. Otherwise it's the collisions times the chance of its likeliest reaction that leaves its central atom there. It has a range where a product can fall back or carry that atom off, or where the whole molecule, if it ignored its neighbours, would fill most sites but leaves within a second, as the further step that uses that state up takes a second or no time. Where r²SCAN+rVV10 has a by-product leave within that second, its calculated exit is the further step, and gives no range. By our own criterion the inhibitor stays where a lone molecule takes the layer's form within 100 s at 100 Pa, and then can't return to the gas within a second. A form that loses an H to a metal, or an acidic one to a bare metallic nitride's N or a metal's adsorbed O (whose hop to the metal is assumed), stays instead unless it's over 0.2 eV uphill in free energy, with that H adsorbed or gone as H₂ at 0.1 Pa, and always where we lack the H's energy. The layer is then taken to be complete, unless heat removes one of its molecules, or takes one over the top of a scission on a metal (other than a β hydrogen's), within a second, which may only thin it, and the precursor then has no rate. Nor has it where a form that wouldn't last crosses such a top, or loses one of two fragments other than H, sooner than it returns to the gas. Otherwise, where no form stays the surface is taken to be clean, though a few molecules may still break there, and where only another form does, whose layer wasn't calculated, the precursor has no rate. A layer is full by our own cut-off on what a further molecule gains, and a missing molecule's site is as it was before the inhibitor came. Further bonds, cross-links and reactions of a molecule's leftover ligands are left out, and only a few sorts of loss were searched. A form that has given off a by-product is assumed not to return, though on a hydroxylated oxide it might, by taking a neighbouring OH's proton.", "the_inhibitor's_fate": {"TiN(100)": {"note": "These leave out a possible way of decomposing, which wasn't searched.", "r²SCAN+rVV10": ["stays", "stays", "stays"], "rev-vdW-DF2": ["stays", "stays", "stays"], "optB88-vdW": ["stays", "stays", "stays"]}, "Si₃N₄": {"r²SCAN+rVV10": ["stays", "stays", "stays"], "rev-vdW-DF2": ["stays", "stays", "stays"], "optB88-vdW": ["stays", "stays", "stays"], "HSE06-D3(BJ)": ["stays", "stays", "stays"], "ωB97M-V": ["stays", "stays", "stays"]}}, "log10_of_the_precursor's_uptake_on_TiN(100)_over_that_on_Si₃N₄": {"without the inhibitor": {"r²SCAN+rVV10": [14.4, 12.2, 10.9], "rev-vdW-DF2": [13.9, 12.5, 11.6], "optB88-vdW": [11.7, 10.1, 9.0], "spread": [2.7, 2.4, 2.6]}}, "at_250_C": {"the inhibitor": "By r²SCAN+rVV10, on TiN(100) the inhibitor stays, and on Si₃N₄ it stays. On TiN(100) the layer's form lasts only if the H that it loses is carried off. On TiN(100) the layer may decompose far sooner than calculated, by a scission that wasn't searched.", "without the inhibitor": "By r²SCAN+rVV10, on TiN(100) the precursor binds by 3.7 eV and stays, and is assumed to be taken up at every collision, which is an upper limit, as any barrier on its way in is left out. On TiN(100) its bound state already has a bond far longer than in the gas, and so is partly reacted. On Si₃N₄ the precursor is taken up by reacting (N–H* + Ru(acac)₂(CO)₂ → N–Ru(acac)(CO)₂* + Hacac), at about 10^-8 s⁻¹. On Si₃N₄ that reaction may have an easier way than the one that is given, so the rate may be too low. Its calculated uptake is at least tenfold faster on TiN(100) by all 3 methods."}}}